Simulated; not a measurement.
{"formula": "MgZrN2", "space_group": "R-3m", "property": "point defect", "of": {"defect": "Al on Mg's site"}, "method": {"name": "HSE06 supercell at one k-point, with the atoms held where r²SCAN left them after a search in PBEsol, and corrected for its size", "program": "VASP 6.6.1, with our DFT code for the band gap and the permittivities, and pydefect 0.10.1 for the correction"}, "notes": ["Charges from +1 to −1 were calculated, in a supercell of 60 atoms whose images lie 9.6 Å apart. There, at one mean-value k-point, away from Γ, VASP relaxed ten defect structures with PBEsol, and then, with r²SCAN, the best at each charge that the defect held. A relaxation stops, often at its first step in the second functional, once it is predicted to gain under 4 meV more in the first or 8 meV in the second, and that gain is counted. One that runs out of steps may have up to 50 meV left. The size correction (after Kumagai and Oba) uses a static permittivity of 24 to 62 by axis.", "Only the nearest neighbours are listed, so longer bonds may be left out.", "A shallow level's depth isn't the hybrid's own, since the model takes its mass and permittivity from the study in r²SCAN.", "The remaining notes are on the crystal's structure and ground state.", "The gap in r²SCAN is typically 20 to 30% too narrow, by our tests."], "caution": "Some of these results are doubtful; see the notes after them.", "structure": {"cell": {"a": 3.214, "c": 15.383}, "sites": [["Mg", "3a", 0, 0, 0], ["Zr", "3b", 0, 0, 0.5], ["N", "6c", 0, 0, 0.2461]], "relaxed_in": "r²SCAN", "starting_structure": "a calculated one from the Alexandria database"}, "values": {"host_band_gap_eV": 2.04, "stable_charges": [1, 0], "further_charges_may_be_stable": true, "transition_levels": [{"charges": "+1/0", "above_valence_band_eV": 2.04, "below_conduction_band_eV": 0.0, "kind": "shallow donor"}]}, "ground_state": {"method": "r²SCAN", "program": "our DFT code", "energy_above_hull_meV_per_atom": 11, "magnetic_order": "none"}, "notes_on_the_results": {"notes": ["VASP then ran HSE06 on two of the defect's structures and on the perfect cell, with the atoms held. Those are the states that were stable in r²SCAN or might become so, and the hybrid hasn't tested any other charge. The valence-band top is the perfect cell's highest level, moved by r²SCAN's step from its k-point to the true top, and the gap of 2.0 eV is HSE06's by our DFT code.", "As the Fermi level rises through the gap, the defect's charge goes from +1 to 0. (+1/0) is shallow: no deeper state of its electron was found, and a hydrogen-like model with a calculated band mass of 0.38 free-electron masses binds it by under 0.01 eV. No negative state was found to be stable in the gap.", "Counting from the valence-band top, the study from r²SCAN's energies, in the same gap, has (+1/0) shallow, under 0.01 eV from the conduction-band bottom by a hydrogen-like model.", "At a charge of +1, it has 6 N at 2.17 to 2.21 Å, where Mg had 6 N at 2.29 Å.", "In HSE06 some of the charge is in a band at a charge of 0, so that state is left out.", "At a charge of −1 the extra electrons spread widely from each of the search's usual starting structures that settled in PBEsol, whose conduction band lies too low. So four distorted starting structures were relaxed again at a k-point where that band lies 0.19 eV higher. None gave a settled structure with those electrons localised in the gap. A DX centre isn't ruled out.", "These further numbers aren't settled. A state at a charge of 0 isn't counted, since some of the charge is in a band. If it is counted, then by HSE06's own states, at +1 and 0, (+1/0) lies 0.77 eV inside the conduction band. The energy of so spread an electron depends on the cell. At its one k-point, the perfect crystal's lowest empty level lies 1.04 eV above the conduction-band bottom, and the electron gains up to 0.19 eV by exchange with itself.", "The remaining notes are on the crystal's structure and ground state.", "The crystal lies 11 meV per atom above another structure of this formula, one from the Materials Project in space group I4_1/amd."], "on_the_method": {"known_error": "Twenty donors' levels were 0.13 eV from measured ones on average, but the eight deeper than 0.1 eV were 0.3 off and the worst 1.2."}}, "run_times": {"this_property": ["Our DFT code, r²SCAN single point (4 atoms, 196 k-points): 5 s on 4 vCPUs (AMD EPYC).", "Our DFT code, HSE06 single point with band energies (4 atoms, 432 k-points, bands at 2 k-points): 21 s on 16 vCPUs (AMD EPYC).", "Our DFT code, r²SCAN single point with band energies (4 atoms, 500 k-points, bands at 4 k-points): 5 s on 4 vCPUs (AMD EPYC).", "Our DFT code, r²SCAN DFPT Γ-point phonons, permittivity and Born charges with their ground state (4 atoms, 338 k-points, further k-points of its own for the field's response): 26 s on 4 vCPUs (AMD EPYC).", "pydefect, finite-size charge corrections, 10 runs: 2 s each on 4 vCPUs, summing to 20 s.", "Its runs, timed or not, include those on the perfect crystal, and the semilocal search for the defect's structures."]}}